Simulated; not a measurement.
{"formula": "Ni5Rh4", "space_group": "I4/mmm", "property": "orbital make-up of the electronic states", "method": {"name": "r²SCAN, with Löwdin's projections of the states", "program": "our DFT code", "known_error": "In our tests on 61 crystals, our DFT code and VASP agreed within 0.05 eV on a centre and 1 point on a share nine times in ten, but another choice of orbitals often changes a share by 10 to 60% of itself, and typically moves a centre by 0.1 eV, or by 0.3 for an early metal's d and 0.7 for a metal's p."}, "notes": ["Our DFT code projects the states on free atoms' orbitals, made orthogonal by Löwdin's method, and our own script averages over energy, so counts and shares are approximate.", "A shell's centre is the mean energy of the middle 80% of its filled states, over all its element's atoms, and its marks are the means around their 10% and 90% points. Its count includes its share of the bonds, so a formally empty shell has one too.", "Energies are from the Fermi level, and states are counted down to −12 eV. A shell may have gaps between its marks, so its centre is a mean and needn't be a level. Weight in a distant band can pull a mark far out, and the centre too.", "Densities of states are of both spins, and are converged to about 5%, except beside narrow peaks and in dips. Those at the Fermi level are averaged over about 0.1 eV, so beside a steep edge they take in its tail.", "The rest of the states lies in shells that aren't named, such as most elements' outer s, or in no orbital, as between the atoms. Most metals' empty p shells aren't projected on, so their neighbours' counts and shares take in part of that weight.", "The remaining notes are on the crystal's structure and ground state.", "r²SCAN can give a metal moments that are too large, or that the real one lacks, and can choose the wrong order."], "caution": "The crystal's structure or ground state is in some doubt; see the notes after the results.", "structure": {"cell": {"a": 7.739, "c": 3.678}, "sites": [["Ni", "2a", 0, 0, 0], ["Ni", "8h", 0.3351, 0.3351, 0], ["Rh", "8i", 0.326, 0, 0]], "relaxed_in": "r²SCAN", "starting_structure": "a calculated one from the Alexandria database"}, "values": {"filled_shells": {"Ni 3d": {"electrons_per_atom": 8.7, "centre_eV": -2.3, "lower_mark_eV": -4.3, "upper_mark_eV": -0.7}, "Rh 4d": {"electrons_per_atom": 8.3, "centre_eV": -3.03, "lower_mark_eV": -5.3, "upper_mark_eV": -0.6}}, "states_at_the_fermi_level_per_eV_per_atom": 0.9, "mean_states_per_eV_per_atom_in_ranges_from_the_fermi_level": {"−1.5 to 0 eV": 1.61, "−0.3 to 0 eV": 1.13, "0 to 0.3 eV": 0.97, "0 to 1.5 eV": 0.82}, "shares_at_the_fermi_level_percent": {"Ni 3d": 48, "Rh 4d": 45, "the rest": 8}, "states_at_the_fermi_level_per_eV_per_atom_of_its_element": {"Ni 3d": 0.78, "Rh 4d": 0.91}}, "ground_state": {"method": "r²SCAN", "program": "our DFT code", "energy_above_hull_meV_per_atom": 29, "magnetic_order": "ferromagnetic"}, "notes_on_the_results": {"notes": ["Within 1.5 eV of the Fermi level the density of states, per eV and atom and averaged over about 0.1 eV, is highest (2.32) at the lower end of that range. Within 1.5 eV of the Fermi level it is lowest (0.29) at the upper end of that range.", "The remaining notes are on the crystal's structure and ground state.", "The ground state leaves out spin–orbit coupling, which is strong on Rh, and can change or remove the moments, and with them the order and any gap."]}, "run_times": {"this_property": ["Our DFT code, r²SCAN single point with density of states (9 atoms, 11×11×11 k-mesh, 20×20×20 k-mesh for the density of states, spin-polarised): 49 s on 16 vCPUs (AMD EPYC)."]}}